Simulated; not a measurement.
{"formula": "CsFeIO6", "space_group": "P312", "property": "band gap", "method": {"name": "HSE06, without phonons or spin–orbit coupling, but for the values that name the coupling", "program": "dft", "known_error": "In our tests on 44 magnetic insulators of 3d metals, HSE06 missed the measured gap, mostly an edge of absorption, by 0.7 eV on average, and was usually too wide."}, "notes": ["Whether the gap is direct is judged in the zone of the magnetic cell, which is 4 times as large as the crystal's primitive cell and folds its bands.", "HSE06 can hold up moments and open a false gap in a compound that is really a metal, as many with one d electron or a mixed valence are.", "That is with the moments along c, and is only an estimate, since a magnet's band edges may be other states in the two methods.", "The remaining notes are on the crystal's structure and ground state.", "r²SCAN can choose the wrong magnetic order, or give one to a crystal that really has none."], "caution": "The crystal's structure or ground state is in some doubt; see the notes after the results.", "values": {"band_gap_eV": 1.5, "gap_type": "direct", "least_direct_gap_eV": 1.5, "band_gap_with_spin_orbit_eV": 1.5}, "structure": {"cell": {"a": 5.064, "c": 6.829}, "sites": [["Cs", "1a", 0, 0, 0], ["Fe", "1d", "1/3", "2/3", 0.5], ["I", "1f", "2/3", "1/3", 0.5], ["O", "6l", 0.3882, 0.0021, 0.6571]], "relaxed_in": "r²SCAN", "starting_structure": "a calculated one from the Alexandria database"}, "ground_state": {"method": "r²SCAN", "program": "dft", "energy_above_hull_meV_per_atom": 39, "band_gap_eV": 0.17, "band_gap_with_spin_orbit_eV": 0.17, "magnetic_order": "antiferromagnetic"}, "notes_on_the_results": {"notes": ["HSE06's result is from a start with the d or f orbitals filled another way.", "From the usual start a spin shrank or turned over, and the run ended 12 meV per atom higher, with no atom moved.", "Spin–orbit coupling doesn't change the gap in r²SCAN on this structure, and so is taken not to change HSE06's.", "The coupling changes the ground state's gap by at most a third, and on average narrows its direct gaps by under a third of the least one, so the bands are taken not to be inverted by it.", "The remaining notes are on the crystal's structure and ground state.", "In its magnetic order, a distortion strains the crystal by up to 1.0% and shifts atoms by up to 0.08 Å, which is averaged out in the structure that is given.", "The ground state's band edges weren't searched for again with spin–orbit coupling, so its gap with that may be too wide."]}, "run_times": {"this_property": ["HSE06 single point with band energies, 2 runs (36 atoms, 12 k-points, bands at 8 k-points, spin-polarised): 91 s each on 32 vCPUs (AMD EPYC).", "PBEsol+U single point, 6 runs (36 atoms, 6 k-points, spin-polarised): 18 to 27 s each on 4 vCPUs (AMD EPYC), summing to 2.2 min.", "PBEsol+U search for the lowest filling of the orbitals (36 atoms, 6 k-points, spin-polarised, light settings): 8.8 min on 4 vCPUs (AMD EPYC).", "Together these used 2.3 vCPU-hours."]}}